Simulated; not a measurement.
{"formula": "Ni5GaS", "space_group": "P4/mmm", "property": "Bader charges", "method": {"name": "r²SCAN, with Bader's analysis of the density", "program": "our DFT code", "known_error": "In our tests on over 100 crystals, our DFT code's and VASP's mean charges of an element differed by 0.01 e in the median, and by about 0.3 e at most, in perchlorates, where our DFT code's match a calculation with all the electrons."}, "notes": ["Sites are numbered by element in the order of the structure's list, and are given only where an element's atoms differ by 0.05 e or more.", "A Bader charge is not an oxidation state: in a salt it's usually smaller, and in an alloy it also counts how the atoms share the space.", "Our own script averages the atoms' charges, and gives any maximum of the density on a bond between two like atoms of a non-metal or metalloid to those atoms.", "Electrons between the atoms, as in an electride, count as an atom's unless the density has a maximum there."], "values": {"mean_charges_e": {"Ni": 0.06, "Ga": 0.46, "S": -0.73}, "charges_of_unlike_sites_e": {"Ni1": -0.13, "Ni2": 0.1}, "mean_basin_volumes_Å3": {"Ni": 10.9, "Ga": 11.2, "S": 13.3}}, "structure": {"cell": {"a": 3.575, "c": 6.195}, "sites": [["Ni", "1a", 0, 0, 0], ["Ni", "4i", 0, 0.5, 0.2856], ["Ga", "1c", 0.5, 0.5, 0], ["S", "1b", 0, 0, 0.5]], "relaxed_in": "r²SCAN", "starting_structure": "a calculated one, made by putting other elements into a structure from the Materials Project or the Crystallography Open Database and relaxing it with the learned potential PET-OMat"}, "ground_state": {"method": "r²SCAN", "program": "our DFT code", "energy_above_hull_meV_per_atom": 16, "magnetic_order": "none"}, "run_times": {"this_property": ["Our DFT code, r²SCAN single point with Bader charges (7 atoms, 1,152 k-points): 23 s on 4 vCPUs (AMD EPYC)."]}}